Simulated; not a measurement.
{"formula": "HgZn(SCN)4", "space_group": "I-4", "property": "band gap", "method": {"name": "HSE06, without phonons or spin–orbit coupling, but for the values that name the coupling", "program": "dft", "known_error": "In our tests on 150 semiconductors to which it gave 1 to 4 eV, HSE06 missed the measured gap by 0.3 eV on average, and was up to about 1 eV too narrow in ionic ones."}, "notes": ["HSE06's band edges were sought on its k-mesh, at points where the ground state's bands lie at or near their edges, and where its own levels pointed to a narrower gap. So a place that symmetry doesn't fix is usually taken from those bands, and is only rough.", "The change that spin–orbit coupling makes to the gap is from HSE06 made self-consistent with it.", "Coordinates of k are in the reciprocal axes of the conventional cell."], "values": {"band_gap_eV": 3.64, "gap_type": "indirect", "valence_top_at": "zone-boundary point k = (0.5, 0, 0.5)", "conduction_bottom_at": "Γ", "least_direct_gap_eV": 3.94, "least_direct_gap_at": "near k = (0.02, 0.01, 0.31)", "band_gap_with_spin_orbit_eV": 3.64, "least_direct_gap_with_spin_orbit_eV": 3.94}, "structure": {"cell": {"a": 11.131, "c": 4.587}, "sites": [["Hg", "2a", 0, 0, 0], ["Zn", "2c", 0, 0.5, 0.25], ["C", "8g", 0.0743, 0.2763, 0.8867], ["N", "8g", 0.0447, 0.3617, 0.0146], ["S", "8g", 0.1185, 0.1586, 0.7016]], "relaxed_in": "r²SCAN", "starting_structure": "a measured one from the Crystallography Open Database"}, "ground_state": {"method": "r²SCAN", "program": "dft", "energy_above_hull_meV_per_atom": 274, "band_gap_eV": 2.86, "band_gap_with_spin_orbit_eV": 2.86, "magnetic_order": "none"}, "run_times": {"this_property": ["HSE06 single point with band energies, 2 runs (14 atoms): 15 s (24 k-points, bands at 1 k-point) and 24 s (45 k-points, bands at 5 k-points) on 16 vCPUs (AMD EPYC).", "HSE06+SOC single point with band energies (14 atoms, 24 k-points, bands at 1 k-point): 99 s on 16 vCPUs (AMD EPYC).", "Together these used 37 vCPU-minutes."]}}